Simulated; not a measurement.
{"material": "amorphous Be₀.₇Y₀.₃O₁.₁₅ on monolayer MoS₂", "family": "amorphous insulators on monolayer channels", "design": {"channel": "MoS2", "host": "Be", "guest": "Y", "share": 0.3, "nitrogen": 0}, "what": "one cell of amorphous Be₀.₇Y₀.₃O₁.₁₅", "formula": "Be42Y18O69", "method": "Quenched from the melt with the learned potential PET-MAD, which also gave the vibrations, and relaxed with its cell in r²SCAN (our DFT code). The gap with vibrations is from one snapshot, so its difference from the gap at rest is noisy. A gap is at Γ. It passes over one filled level for every 20 anions, and up to as many empty ones that are spread over fewer than ten atoms. The optical permittivity is from r²SCAN in VASP.", "check_against_measurements": {"summary": "This method failed its check, against 20 barriers for holes by photoemission on MoS₂ and WS₂ of one or more layers. A change of insulator was 1.31 eV off (root mean square), where 0.5 was allowed and predicting no change gives 1.28. The values were 1.0 eV off, and the worst, one each of TiO₂ and ZnO, 2.5 eV. Three changes of channel on silica were 0.95 eV off, against 0.57. Six conduction edges by internal photoemission were from 0.4 eV too low to 1.4 eV too high. These figures are from before hydrogen was tethered to the anions in the melt. The channel's gap, which the barrier for electrons subtracts, is unchecked, as are the density, the permittivity and the bonds.", "properties": {}}, "caveats": ["By our own rule, a cell is partly crystallised if its cations' strongest Bragg peak is over half a perfect crystal's. Glassy ones have 0.15 to 0.4 of it, and some lie between.", "The hybrid's gaps of these glasses can miss those of real films by about 2 eV either way. Silica's is 9.9 eV against a measured 8.9 (Afanas'ev and Stesmans, 2000)."], "quench_ps": 14.7, "partly_crystallised": false, "density_g_cm3": 3.771, "optical_permittivity_zz": 3.203, "gap_ev": {"r2scan": 4.802, "hse06": 5.907, "dielectric_dependent_pbe0": 7.246, "dielectric_dependent_pbe0_with_vibrations": 6.877}, "cations": {"Be": {"anions_around": 3.738, "median_bond_angstrom": 1.609}, "Y": {"anions_around": 7.389, "median_bond_angstrom": 2.334}}, "largest_force_left_ev_angstrom": 0.042, "structure_from_learned_potential": {"lattice_angstrom": [[11.072, 0.0, 0.0], [0.0, 11.072, 0.0], [0.0, 0.0, 11.072]], "sites_fractional": [["Y", 0.9578, 0.5073, 0.6026], ["O", 0.1715, 0.5324, 0.2781], ["O", 0.1221, 0.2931, 0.2263], ["O", 0.6047, 0.8383, 0.8843], ["Be", 0.0799, 0.524, 0.3929], ["O", 0.6163, 0.6638, 0.4719], ["O", 0.3489, 0.0717, 0.8362], ["Y", 0.1042, 0.9797, 0.6741], ["O", 0.6688, 0.2533, 0.8919], ["Be", 0.1617, 0.6154, 0.7829], ["Y", 0.3569, 0.4555, 0.3265], ["Y", 0.0905, 0.4127, 0.9151], ["Y", 0.7521, 0.8363, 0.7334], ["Be", 0.5691, 0.7642, 0.5664], ["Be", 0.0037, 0.0225, 0.1529], ["Be", 0.7247, 0.1422, 0.4048], ["O", 0.3664, 0.3371, 0.154], ["O", 0.3792, 0.6695, 0.3308], ["Be", 0.8475, 0.3902, 0.4121], ["Be", 0.9574, 0.6922, 0.9239], ["O", 0.3745, 0.8347, 0.7738], ["O", 0.8972, 0.182, 0.7006], ["O", 0.3834, 0.9304, 0.01], ["O", 0.1001, 0.0651, 0.2463], ["Be", 0.4003, 0.9006, 0.6385], ["Be", 0.503, 0.7554, 0.8135], ["O", 0.8136, 0.8845, 0.1919], ["Y", 0.159, 0.2823, 0.5967], ["O", 0.7696, 0.7023, 0.3055], ["O", 0.3413, 0.7081, 0.1007], ["O", 0.2735, 0.2999, 0.916], ["Be", 0.7587, 0.0218, 0.1831], ["O", 0.1053, 0.1211, 0.4989], ["O", 0.7898, 0.503, 0.4814], ["Y", 0.4838, 0.2602, 0.5294], ["Be", 0.8753, 0.9652, 0.5068], ["O", 0.1514, 0.8311, 0.4367], ["O", 0.9645, 0.4479, 0.3226], ["O", 0.6645, 0.8937, 0.554], ["O", 0.6373, 0.1393, 0.519], ["Be", 0.017, 0.1658, 0.8252], ["Be", 0.0847, 0.4286, 0.2115], ["O", 0.0219, 0.5964, 0.8377], ["O", 0.2335, 0.6765, 0.887], ["O", 0.3105, 0.9137, 0.2192], ["O", 0.1404, 0.1598, 0.7641], ["Be", 0.0164, 0.7791, 0.4132], ["O", 0.669, 0.053, 0.2968], ["Be", 0.6267, 0.505, 0.1575], ["O", 0.134, 0.4548, 0.5062], ["O", 0.2913, 0.9919, 0.6072], ["O", 0.0221, 0.9176, 0.0616], ["Be", 0.1731, 0.1742, 0.1878], ["O", 0.5031, 0.4242, 0.961], ["Be", 0.8654, 0.049, 0.7426], ["O", 0.9302, 0.3142, 0.5076], ["Y", 0.394, 0.4124, 0.7882], ["Be", 0.716, 0.594, 0.3868], ["O", 0.7045, 0.497, 0.2727], ["O", 0.5322, 0.7942, 0.1837], ["Be", 0.8851, 0.1963, 0.5628], ["Be", 0.9068, 0.3167, 0.7635], ["Y", 0.8762, 0.5651, 0.1813], ["O", 0.5703, 0.3838, 0.6971], ["O", 0.9479, 0.8094, 0.8469], ["O", 0.2309, 0.503, 0.726], ["Be", 0.3717, 0.0831, 0.6942], ["Be", 0.4475, 0.6696, 0.2031], ["O", 0.2776, 0.6471, 0.5368], ["O", 0.3581, 0.4193, 0.5288], ["Be", 0.1553, 0.7159, 0.538], ["Be", 0.268, 0.1874, 0.8224], ["O", 0.8558, 0.67, 0.6787], ["Y", 0.6793, 0.5468, 0.6364], ["O", 0.3799, 0.1529, 0.3857], ["Be", 0.3459, 0.6742, 0.9642], ["Y", 0.4976, 0.1818, 0.2269], ["O", 0.7696, 0.2802, 0.3442], ["Be", 0.6797, 0.3362, 0.7785], ["Be", 0.3132, 0.9436, 0.8807], ["Be", 0.8678, 0.8037, 0.2988], ["O", 0.1212, 0.7416, 0.6853], ["O", 0.68, 0.0167, 0.0567], ["O", 0.7959, 0.4048, 0.7398], ["O", 0.9049, 0.9507, 0.6428], ["Y", 0.1999, 0.7314, 0.2462], ["O", 0.4675, 0.6401, 0.8994], ["O", 0.8864, 0.1046, 0.159], ["Be", 0.3434, 0.243, 0.0389], ["Be", 0.6634, 0.3602, 0.2887], ["O", 0.0314, 0.374, 0.7241], ["Be", 0.9815, 0.7181, 0.7414], ["Be", 0.5553, 0.5562, 0.9676], ["O", 0.0271, 0.4752, 0.0884], ["O", 0.4814, 0.1911, 0.0177], ["Y", 0.6874, 0.7928, 0.0541], ["Y", 0.2434, 0.0135, 0.4008], ["O", 0.6695, 0.5851, 0.0446], ["Y", 0.6374, 0.8483, 0.3555], ["O", 0.5008, 0.0202, 0.6741], ["O", 0.6153, 0.345, 0.1347], ["O", 0.0374, 0.6482, 0.467], ["O", 0.9688, 0.038, 0.8582], ["O", 0.8542, 0.0968, 0.4641], ["O", 0.173, 0.908, 0.8563], ["O", 0.5837, 0.7114, 0.6981], ["O", 0.5354, 0.3377, 0.3535], ["Be", 0.5786, 0.2968, 0.9954], ["Be", 0.6078, 0.0223, 0.5849], ["Be", 0.3043, 0.9988, 0.1063], ["O", 0.9557, 0.2685, 0.905], ["Be", 0.031, 0.9169, 0.915], ["O", 0.8873, 0.7114, 0.0414], ["O", 0.3466, 0.2313, 0.6866], ["Y", 0.9725, 0.2059, 0.33], ["O", 0.2743, 0.132, 0.1053], ["O", 0.4444, 0.8212, 0.5208], ["O", 0.9021, 0.8624, 0.421], ["O", 0.4868, 0.5351, 0.1782], ["O", 0.7409, 0.026, 0.8043], ["Be", 0.4683, 0.4147, 0.1039], ["Be", 0.3746, 0.7115, 0.4653], ["O", 0.9959, 0.7498, 0.2453], ["Y", 0.5494, 0.0398, 0.8941], ["Be", 0.2554, 0.5129, 0.5724], ["Be", 0.4028, 0.8411, 0.1235], ["Be", 0.9423, 0.8186, 0.1224], ["Be", 0.2345, 0.789, 0.8006], ["Y", 0.8163, 0.1342, 0.9677]]}, "structure_after_r2scan": {"lattice_angstrom": [[11.121, 0.174, -0.131], [0.174, 11.16, -0.104], [-0.131, -0.104, 10.944]], "sites_fractional": [["Y", 0.9589, 0.5133, 0.5995], ["O", 0.1692, 0.5312, 0.2768], ["O", 0.1174, 0.2919, 0.2229], ["O", 0.6131, 0.8483, 0.8783], ["Be", 0.0794, 0.5254, 0.3909], ["O", 0.6176, 0.6653, 0.4694], ["O", 0.3473, 0.0715, 0.8377], ["Y", 0.1057, 0.98, 0.6748], ["O", 0.6658, 0.2551, 0.8918], ["Be", 0.1671, 0.6135, 0.7846], ["Y", 0.3577, 0.4602, 0.3285], ["Y", 0.0889, 0.4122, 0.9164], ["Y", 0.7578, 0.8384, 0.731], ["Be", 0.5684, 0.7639, 0.5654], ["Be", 0.0058, 0.0177, 0.1529], ["Be", 0.7263, 0.1415, 0.4058], ["O", 0.3646, 0.3435, 0.1538], ["O", 0.3745, 0.6688, 0.3322], ["Be", 0.8489, 0.3898, 0.4106], ["Be", 0.9567, 0.6954, 0.9214], ["O", 0.38, 0.8373, 0.7748], ["O", 0.8991, 0.1838, 0.6998], ["O", 0.3868, 0.9303, 0.0147], ["O", 0.1051, 0.0654, 0.2409], ["Be", 0.4, 0.8997, 0.6397], ["Be", 0.5116, 0.7621, 0.8148], ["O", 0.8044, 0.879, 0.1884], ["Y", 0.1475, 0.2823, 0.5979], ["O", 0.771, 0.6974, 0.3044], ["O", 0.3392, 0.7089, 0.1028], ["O", 0.2698, 0.3001, 0.917], ["Be", 0.7564, 0.0201, 0.181], ["O", 0.1053, 0.1194, 0.4957], ["O", 0.7906, 0.5018, 0.4856], ["Y", 0.4807, 0.2528, 0.5283], ["Be", 0.8798, 0.9675, 0.5035], ["O", 0.1495, 0.8298, 0.4352], ["O", 0.9616, 0.4502, 0.3216], ["O", 0.6599, 0.8932, 0.5549], ["O", 0.6426, 0.139, 0.5233], ["Be", 0.0133, 0.1672, 0.8253], ["Be", 0.0799, 0.4277, 0.2121], ["O", 0.0322, 0.6019, 0.8417], ["O", 0.2511, 0.6739, 0.879], ["O", 0.3054, 0.9121, 0.2197], ["O", 0.137, 0.1609, 0.7658], ["Be", 0.0154, 0.7787, 0.4093], ["O", 0.6688, 0.0532, 0.2967], ["Be", 0.6257, 0.4985, 0.1617], ["O", 0.1341, 0.4532, 0.504], ["O", 0.2896, 0.9906, 0.6084], ["O", 0.0196, 0.9097, 0.0635], ["Be", 0.1744, 0.1741, 0.1868], ["O", 0.498, 0.4307, 0.9592], ["Be", 0.8665, 0.0516, 0.7398], ["O", 0.9362, 0.3124, 0.5063], ["Y", 0.3893, 0.4022, 0.7836], ["Be", 0.7174, 0.5935, 0.3877], ["O", 0.7031, 0.4926, 0.2788], ["O", 0.529, 0.7924, 0.1897], ["Be", 0.8879, 0.1975, 0.5605], ["Be", 0.9026, 0.3205, 0.7662], ["Y", 0.8666, 0.5613, 0.1734], ["O", 0.5663, 0.3819, 0.6957], ["O", 0.9534, 0.813, 0.8466], ["O", 0.2274, 0.4971, 0.7237], ["Be", 0.3684, 0.0833, 0.6939], ["Be", 0.4457, 0.67, 0.2072], ["O", 0.2775, 0.6423, 0.5368], ["O", 0.3603, 0.4175, 0.5295], ["Be", 0.1551, 0.7143, 0.5376], ["Be", 0.2636, 0.1863, 0.8253], ["O", 0.8637, 0.673, 0.6796], ["Y", 0.6735, 0.5419, 0.6367], ["O", 0.3859, 0.1413, 0.3824], ["Be", 0.3571, 0.6793, 0.9659], ["Y", 0.4998, 0.1806, 0.2235], ["O", 0.77, 0.2788, 0.3455], ["Be", 0.6761, 0.337, 0.7793], ["Be", 0.3175, 0.9442, 0.8827], ["Be", 0.8651, 0.7981, 0.2946], ["O", 0.1248, 0.7429, 0.6852], ["O", 0.6787, 0.0265, 0.0545], ["O", 0.789, 0.4061, 0.7451], ["O", 0.9077, 0.9521, 0.6407], ["Y", 0.1958, 0.73, 0.2429], ["O", 0.4874, 0.6612, 0.9173], ["O", 0.8858, 0.0966, 0.1619], ["Be", 0.3418, 0.2466, 0.0397], ["Be", 0.6613, 0.3581, 0.2933], ["O", 0.0233, 0.3784, 0.7265], ["Be", 0.9893, 0.7222, 0.7409], ["Be", 0.5594, 0.5558, 0.9726], ["O", 0.0221, 0.4757, 0.0876], ["O", 0.4794, 0.1978, 0.0134], ["Y", 0.6759, 0.785, 0.0515], ["Y", 0.2467, 0.0095, 0.4008], ["O", 0.6763, 0.5746, 0.0515], ["Y", 0.6445, 0.8493, 0.3556], ["O", 0.4994, 0.0258, 0.6716], ["O", 0.6118, 0.3457, 0.1356], ["O", 0.0382, 0.6501, 0.466], ["O", 0.9715, 0.0403, 0.8603], ["O", 0.8581, 0.0974, 0.4613], ["O", 0.1775, 0.907, 0.8586], ["O", 0.5879, 0.7113, 0.6986], ["O", 0.5348, 0.3337, 0.3561], ["Be", 0.5761, 0.2995, 0.9946], ["Be", 0.6093, 0.0245, 0.5875], ["Be", 0.3058, 0.0002, 0.1093], ["O", 0.9526, 0.2712, 0.9069], ["Be", 0.034, 0.9168, 0.9162], ["O", 0.8787, 0.7105, 0.034], ["O", 0.3409, 0.2285, 0.6849], ["Y", 0.9736, 0.2025, 0.3274], ["O", 0.2815, 0.1348, 0.1093], ["O", 0.4398, 0.8183, 0.524], ["O", 0.8973, 0.8609, 0.4181], ["O", 0.4874, 0.5369, 0.1792], ["O", 0.7434, 0.031, 0.7994], ["Be", 0.4649, 0.4179, 0.104], ["Be", 0.3708, 0.7101, 0.4685], ["O", 0.9921, 0.7474, 0.2424], ["Y", 0.5527, 0.0458, 0.8909], ["Be", 0.2546, 0.5091, 0.5718], ["Be", 0.3987, 0.84, 0.1281], ["Be", 0.9341, 0.816, 0.1181], ["Be", 0.2412, 0.7883, 0.7985], ["Y", 0.8169, 0.1369, 0.9686]]}, "run_times": ["r²SCAN and HSE06 on the channel in our DFT code, 2 runs (3 to 12 atoms): 8 to 30 s each on 16 vCPUs (AMD EPYC, Intel Xeon).", "melt, quench and vibrations of the glass with PET-MAD, 6 runs (129 atoms): 2,192 to 3,341 s each on 4 vCPUs (AMD EPYC).", "r²SCAN relaxation of the glass in our DFT code, 6 runs (129 atoms): 73 to 225 s each on 16 vCPUs (AMD EPYC, Intel Xeon).", "levels of the glass in our DFT code, once with HSE06 and twice with dielectric-dependent PBE0, 6 runs (129 atoms): 179 to 435 s each on 16 vCPUs (AMD EPYC, Intel Xeon).", "melt and quench of the film with PET-MAD, 16 runs (154 atoms): 1,978 to 3,199 s each on 4 vCPUs (AMD EPYC).", "relaxation of the sheet on the film with PET-MAD and D3, 16 runs (190 atoms): 588 to 1,323 s each on 4 vCPUs (AMD EPYC).", "r²SCAN+rVV10 relaxation of the stack in our DFT code, 16 runs (190 atoms): 67 to 285 s each on 16 vCPUs (AMD EPYC)."]}